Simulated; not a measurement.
{"formula": "Cs2O", "space_group": "R-3m", "property": "point defect", "of": {"defect": "Tm on Cs's site"}, "method": {"name": "DD-RSH-CAM supercell at one k-point, with the atoms held where r²SCAN+rVV10 left them after a search in PBEsol, and corrected for its size, with the 4f electrons of Tm held in the core, as many as Tm³⁺ has", "program": "VASP 6.6.1, with our DFT code for the band gap and the permittivities, and pydefect 0.10.1 for the correction", "known_error": "This sort of defect wasn't checked systematically, but donors' levels deeper than 0.1 eV were 0.4 eV from measured ones on average, and anion vacancies' 0.2 eV; any level at which the 4f shell of Tm gains or loses an electron is missing, and so is any charge that needs one."}, "notes": ["Charges from +2 to 0 were calculated, in a supercell of 48 atoms whose images lie 11.5 Å apart. There, at one mean-value k-point, away from Γ, VASP relaxed twelve defect structures with PBEsol, and then, with r²SCAN+rVV10, the best at each charge that the defect held. A relaxation stops, often at its first step in the second functional, once it is predicted to gain under 4 meV more in the first or 8 meV in the second, and that gain is counted. One that runs out of steps may have up to 50 meV left. The size correction (after Kumagai and Oba) uses a static permittivity of 5.5 to 13.6 by axis.", "Only the nearest neighbours are listed, so longer bonds may be left out.", "In our tests on nine oxides of Zn, Cd or main-group metals, DD-RSH-CAM's gap was always wider than the measured one, by 0.7 eV on average. So this gap may be too wide, and levels may lie nearer one edge or both than is given.", "The remaining notes are on the crystal's structure and ground state.", "The gap in r²SCAN+rVV10 is typically 20 to 30% too narrow, by our tests."], "caution": "Some of these results are doubtful; see the notes after them.", "structure": {"cell": {"a": 4.132, "c": 19.421}, "sites": [["Cs", "6c", 0, 0, 0.2553], ["O", "3a", 0, 0, 0]], "relaxed_in": "r²SCAN+rVV10", "starting_structure": "a measured one from the Crystallography Open Database"}, "values": {"host_band_gap_eV": 3.43, "stable_charges": [2, 1, 0], "further_charges_may_be_stable": true, "transition_levels": [{"charges": "+2/+1", "above_valence_band_eV": 1.75, "below_conduction_band_eV": 1.69}, {"charges": "+1/0", "above_valence_band_eV": 3.06, "below_conduction_band_eV": 0.37}]}, "ground_state": {"method": "r²SCAN+rVV10", "program": "our DFT code", "energy_above_hull_meV_per_atom": 0, "magnetic_order": "none"}, "notes_on_the_results": {"notes": ["VASP then ran DD-RSH-CAM on three of the defect's structures and on the perfect cell, with the atoms held. Those are the states that were stable in r²SCAN or might become so, and the hybrid hasn't tested any other charge. The valence-band top is the perfect cell's highest level, moved by r²SCAN's step from its k-point to the true top, and the gap of 3.4 eV is DD-RSH-CAM's by our DFT code. DD-RSH-CAM's share of exact exchange falls from 100% at short range to 24% at long range, which is the inverse of the crystal's electronic permittivity, and is half way between at 0.4 Å.", "As the Fermi level rises through the gap, the defect's charge goes from +2 to +1, then 0. (+2/+1) lies 1.75 eV above the valence-band top and 1.69 eV below the conduction-band bottom. (+1/0) lies 3.06 eV above the valence-band top and 0.37 eV below the conduction-band bottom. No negative state was found to be stable in the gap.", "Counting from the valence-band top, the study from r²SCAN+rVV10's energies, in HSE06's gap of 2.3 eV, has (+2/+1) at 0.91 eV; (+1/0) at 2.21 eV. That puts (+2/+1) 1.35 eV and (+1/0) 0.05 eV below HSE06's conduction-band bottom.", "At a charge of +2, it has 3 O at 2.02 Å, where Cs had 3 O at 2.83 Å, and lies 0.4 Å off the site. At a charge of +1, with one unpaired electron and 64% of the atoms' spin on one Tm, it has 3 O at 2.06 Å, where Cs had 3 O at 2.83 Å, and lies 0.7 Å off the site. At a charge of 0, it has 3 O at 2.07 Å, where Cs had 3 O at 2.83 Å, and lies 0.7 Å off the site.", "At a charge of +2, DD-RSH-CAM leaves a force of 0.8 eV/Å, net of any in the perfect cell, on an atom, so that state might gain up to some tenths of an eV by relaxing.", "The 4f electrons of Tm are held in the core, so any band edge, level or trapping that they would bring is left out. No run was made at a negative charge, since the search stops where PBEsol shows no level of the defect's own for more electrons, so such a state isn't ruled out."]}, "run_times": {"this_property": ["Our DFT code, r²SCAN DFPT permittivity and Born charges with their ground state (3 atoms, 196 k-points, further k-points of its own for the field's response): 18 s on 4 vCPUs (AMD EPYC).", "Our DFT code, RPA@r²SCAN dielectric matrix at one q-point with its ground state (3 atoms, 4 k-points, 859 empty bands, 150 eV screening cutoff): 9 s on 4 vCPUs (AMD EPYC).", "Our DFT code, DD-RSH-CAM single point (3 atoms, 108 k-points): 12 s on 16 vCPUs (AMD EPYC).", "Our DFT code, DD-RSH-CAM's screened stand-in single point with band energies (3 atoms, 108 k-points, bands at 1 k-point): 13 s on 16 vCPUs (AMD EPYC).", "Our DFT code, r²SCAN single point, 2 runs (3 atoms): 4 s (108 k-points) and 6 s (500 k-points) on 4 vCPUs (AMD EPYC).", "Our DFT code, r²SCAN single point with band energies, 3 runs (3 atoms, 108 k-points): from 4 s (bands at 11 k-points) to 5 s (bands at 19 k-points) on 4 vCPUs (AMD EPYC), summing to 14 s.", "Our DFT code, HSE06 single point with band energies (3 atoms, 108 k-points, bands at 1 k-point): 6 s on 16 vCPUs (AMD EPYC).", "Our DFT code, r²SCAN single point with band energies (3 atoms, 196 k-points, bands at 4 k-points): 3 s on 4 vCPUs (AMD EPYC 9R45).", "Our DFT code, r²SCAN DFPT Γ-point phonons, permittivity and Born charges with their ground state (3 atoms, 196 k-points, further k-points of its own for the field's response): 29 s on 4 vCPUs (Intel Xeon Platinum 8488C).", "pydefect, finite-size charge corrections, 10 runs: 1 to 3 s each on 4 vCPUs, summing to 20 s.", "Its runs, timed or not, include those on the perfect crystal, and the semilocal search for the defect's structures."]}}